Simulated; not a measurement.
{"material": "amorphous Ta₉₅La₅ oxide", "family": "optical oxide films and glasses", "design": {"base": "Ta", "second": "La", "second_percent": 5, "third": null, "third_percent": 0, "fourth": null, "fourth_percent": 0}, "nominal_atomic_percent": {"La": 1.45, "O": 71.01, "Ta": 27.54}, "method": "One cell of this glass, which learned potentials quenched from the melt and DFT then relaxed. One cell's values scatter about the glass's. Springs kept the hot anions from pairing. So fast a quench leaves more disorder than a real glass has, and the composition may really crystallise or unmix. VASP then calculated the cells in r²SCAN+rVV10 at one k-point, without spin. A cell counts as relaxed if no force is over 0.15 eV/Å. A learned potential proposes how the ions follow a strain or a field, and directions in which it slides are pinned. That can leave one cell's modulus a fifth too high. The moduli are Voigt's averages, an upper bound. Neighbours are counted within 1.32 times the cation's usual distance to its three nearest anions, and their means are over the cations. The mean bond length averages each kind of bond's median. The formation energy is from the elements' crystals and molecules, whose runs had their own cutoff and k-meshes, with no correction. The electrons' responses are plain r²SCAN's. The spectrum is of independent electrons on a finer mesh, with the empty bands raised by HSE06's shift. Tauc's line is fitted where α is 30,000 to 200,000 per cm, and no gap is given where it ends well below the cells' lowest transitions. The index is at 633 nm, from ε∞ in a finite field, with that spectrum's dispersion.", "check_against_measurements": {"summary": "Against measurements on dense films and bulk glasses of oxides and oxynitrides, this method's mean error, and its root-mean-square error in a change, were: density 1% low and 5% (45 cases); Young's modulus 18% low and 21% (29 cases); index 1% high and 3% (34 cases); dielectric constant κ 3% low and 37% (76 cases); Tauc gap 13% low and 23% (31 cases, and 1 with no value). Over amorphous materials of all sorts, they were 1% high and 2% for 50 bond lengths, and 1% high and 13% for 53 coordination numbers. No formation energy or thermal conductivity was compared.", "properties": {"density": {"bar": "met", "least_change_taken_as_resolved": "12%"}, "Young's modulus": {"bar": "missed, with an error in a change of 21% (23% among films), against a bar of 11% and 64% for predicting no change", "least_change_taken_as_resolved": "26%"}, "refractive index": {"bar": "missed, with an error in a change of 4.1% among films, against a bar of 3.5% and 19% for predicting no change", "least_change_taken_as_resolved": "7%"}, "dielectric constant κ": {"bar": "missed, with an error in a change of 37% (45% among films), against a bar of 15% and 90% for predicting no change", "least_change_taken_as_resolved": "57%"}, "Tauc gap": {"bar": "missed, with an error in a change of 23%, against a bar of 9% and 39% for predicting no change", "least_change_taken_as_resolved": "26%"}, "mean bond length": {"bar": "missed, with an error in a change of 2.7% among films, against a bar of 2% and 22% for predicting no change", "least_change_taken_as_resolved": "4%"}, "mean coordination number": {"bar": "missed, with an error in a change of 13% (15% among films), against a bar of 10% and 69% for predicting no change", "least_change_taken_as_resolved": "17%"}}}, "atoms_in_the_cell": {"La": 1, "O": 69, "Ta": 27}, "density_g_per_cm3": 8.015, "youngs_modulus_gpa": 85.376, "mean_coordination": 6.0, "mean_bond_length_angstrom": 2.007, "formation_energy_ev_per_atom": -3.074, "static_dielectric_constant": 24.88, "refractive_index": 2.176, "tauc_gap_ev": 4.61, "bulk_modulus_gpa": 78.366, "shear_modulus_gpa": 32.378, "electronic_dielectric_constant": 4.536, "hse06_gap_between_levels_at_gamma_ev": 4.665, "failures": [], "structure_from_the_learned_potential": {"cubic_cell_side_angstrom": 10.943, "positions_angstrom": {"La": [[9.702, 8.389, 2.235]], "O": [[3.336, 8.003, 1.204], [2.651, 5.359, 4.542], [7.891, 7.245, 3.58], [6.078, 3.667, 10.92], [8.748, 8.952, 10.911], [0.463, 2.865, 0.305], [6.469, 1.862, 6.035], [5.015, 6.823, 3.094], [0.444, 8.658, 3.739], [2.398, 7.168, 9.461], [1.795, 0.882, 7.979], [7.487, 4.394, 4.809], [9.805, 4.747, 0.942], [2.33, 4.106, 6.927], [10.678, 0.856, 6.389], [9.055, 10.848, 8.218], [1.883, 9.706, 6.357], [2.767, 9.467, 8.942], [0.064, 2.811, 8.654], [7.369, 0.181, 0.986], [8.284, 5.307, 7.172], [4.738, 10.357, 1.119], [3.122, 8.036, 4.692], [10.82, 8.155, 8.041], [2.381, 3.814, 2.086], [8.221, 7.512, 8.632], [1.747, 2.947, 4.527], [8.25, 2.519, 1.709], [4.647, 9.285, 7.525], [5.002, 4.92, 4.598], [3.114, 9.905, 2.974], [7.23, 4.994, 2.196], [6.049, 7.191, 5.416], [6.386, 1.0, 3.48], [0.043, 6.146, 6.211], [8.278, 9.833, 3.646], [9.804, 10.923, 2.016], [4.811, 3.758, 2.343], [10.632, 3.357, 5.882], [7.023, 10.239, 6.183], [3.675, 1.936, 0.533], [8.734, 3.6, 9.908], [7.689, 5.994, 10.85], [0.612, 8.07, 0.18], [4.002, 10.791, 5.499], [4.19, 1.411, 7.64], [1.144, 6.267, 2.065], [9.14, 1.523, 4.216], [0.037, 2.355, 2.618], [5.616, 4.083, 7.345], [10.337, 5.656, 8.772], [8.711, 7.976, 5.981], [1.595, 0.231, 1.045], [0.07, 4.774, 3.717], [1.141, 0.368, 4.205], [0.408, 10.456, 9.486], [8.476, 2.458, 7.258], [5.725, 9.257, 3.763], [3.728, 3.641, 9.418], [5.422, 7.217, 9.487], [3.699, 5.533, 0.441], [4.167, 2.764, 5.383], [1.118, 5.113, 10.798], [6.67, 9.524, 9.629], [3.817, 1.579, 3.275], [3.834, 6.621, 7.046], [9.681, 0.962, 10.457], [6.854, 0.991, 9.021], [6.346, 8.133, 1.098]], "Ta": [[4.011, 7.811, 8.497], [5.086, 1.191, 4.852], [1.87, 9.552, 4.413], [2.157, 6.676, 0.544], [0.043, 1.842, 4.685], [3.388, 0.491, 1.721], [8.0, 10.684, 10.272], [4.193, 6.639, 5.147], [3.879, 3.29, 7.631], [0.943, 4.684, 5.507], [10.919, 1.175, 1.008], [7.571, 0.759, 7.37], [10.863, 0.984, 8.246], [0.967, 8.711, 9.4], [10.563, 4.225, 9.866], [7.35, 3.852, 6.58], [0.512, 4.352, 1.937], [7.285, 8.827, 4.898], [4.922, 8.617, 2.142], [3.49, 3.706, 3.736], [8.114, 0.903, 2.715], [7.852, 4.124, 0.552], [3.208, 10.664, 7.347], [7.239, 7.72, 10.223], [9.483, 6.887, 7.334], [6.665, 5.8, 3.689], [4.275, 3.746, 0.466]]}}, "structure_relaxed_by_dft": {"cubic_cell_side_angstrom": 10.828, "positions_angstrom": {"La": [[9.433, 8.091, 2.043]], "O": [[3.065, 7.92, 1.532], [2.634, 5.236, 4.464], [7.536, 7.121, 3.55], [6.178, 4.175, 10.777], [8.469, 9.041, 0.008], [0.539, 2.662, 10.751], [5.636, 1.412, 6.986], [4.941, 6.771, 3.181], [0.447, 8.607, 3.284], [2.334, 7.158, 9.62], [0.853, 0.493, 7.908], [7.346, 4.354, 4.851], [9.914, 4.518, 0.876], [2.477, 4.092, 6.871], [10.393, 0.686, 5.569], [8.905, 10.808, 7.648], [1.43, 9.509, 6.032], [2.28, 9.3, 8.781], [10.781, 3.051, 8.273], [6.886, 0.077, 1.39], [8.528, 5.193, 7.154], [4.543, 10.045, 0.82], [3.002, 7.973, 4.485], [10.504, 8.433, 7.987], [2.739, 3.44, 1.955], [8.07, 7.376, 8.475], [2.039, 2.765, 4.525], [8.079, 2.21, 1.145], [4.247, 9.475, 7.578], [4.944, 4.877, 4.782], [3.301, 9.953, 2.93], [7.665, 4.807, 2.262], [5.809, 7.374, 5.579], [6.629, 1.224, 4.027], [0.099, 5.982, 6.081], [8.279, 9.789, 3.678], [9.54, 0.007, 1.605], [5.128, 4.114, 2.483], [10.734, 3.032, 5.916], [6.567, 10.181, 6.017], [4.603, 1.937, 0.678], [8.69, 3.919, 9.598], [7.957, 6.289, 0.122], [0.323, 7.434, 0.353], [3.506, 10.749, 5.47], [3.194, 1.439, 7.712], [1.256, 5.772, 2.234], [9.139, 1.951, 3.702], [0.25, 2.09, 2.175], [5.696, 4.112, 7.432], [10.574, 5.988, 8.803], [8.64, 7.941, 5.889], [2.023, 0.624, 0.786], [0.203, 4.065, 3.657], [1.227, 0.423, 3.688], [0.371, 9.941, 10.483], [8.185, 2.213, 7.002], [5.666, 9.365, 3.701], [3.861, 3.564, 9.394], [5.353, 7.435, 9.339], [3.78, 5.591, 0.559], [4.422, 2.63, 5.478], [1.383, 4.833, 10.715], [6.875, 9.816, 9.193], [4.193, 1.562, 3.356], [3.575, 6.736, 6.992], [9.55, 0.959, 10.005], [7.009, 1.38, 9.395], [6.139, 8.043, 1.035]], "Ta": [[3.799, 7.88, 8.463], [5.146, 0.806, 5.161], [1.797, 9.502, 4.141], [2.116, 6.524, 0.754], [0.183, 1.941, 4.188], [3.648, 0.614, 1.642], [7.89, 0.174, 10.624], [4.067, 6.628, 5.103], [3.95, 3.142, 7.548], [1.069, 4.529, 5.45], [0.114, 0.882, 0.535], [7.073, 0.299, 7.781], [10.187, 1.425, 7.27], [0.684, 8.406, 9.55], [10.58, 4.27, 9.631], [7.381, 3.882, 6.658], [0.794, 3.93, 1.676], [7.149, 8.602, 4.872], [4.767, 8.577, 2.18], [3.734, 3.492, 3.816], [8.024, 0.711, 2.857], [7.987, 3.991, 0.547], [2.519, 10.524, 7.235], [7.172, 7.723, 10.15], [9.488, 6.924, 7.308], [6.457, 5.438, 3.488], [4.424, 3.82, 0.425]]}}, "run_times": ["melt and quench on the learned potential PET-MAD-S 1.6 (with VASP's single points, to correct its pressure), 6 runs (97 to 103 atoms): 5,999 to 7,327 s each on 4 vCPUs (AMD EPYC).", "r²SCAN+rVV10 relaxation in VASP, 6 runs (97 to 103 atoms): 592 to 3,291 s each on 16 vCPUs (AMD EPYC, Intel Xeon).", "r²SCAN response to a field in VASP, 4 runs (97 to 103 atoms): 1,518 to 2,676 s each on 16 vCPUs (AMD EPYC, Intel Xeon).", "r²SCAN+rVV10 force constants in VASP, 4 runs (97 to 103 atoms): 674 to 963 s each on 16 vCPUs (AMD EPYC).", "r²SCAN+rVV10 elastic constants in VASP, 6 runs (97 to 103 atoms): 985 to 1,684 s each on 16 vCPUs (AMD EPYC, Intel Xeon).", "HSE06 levels in VASP, 4 runs (97 to 103 atoms): 292 to 484 s each on 16 vCPUs (AMD EPYC).", "r²SCAN optical spectrum in VASP, 4 runs (97 to 103 atoms): 681 to 1,147 s each on 16 vCPUs (AMD EPYC)."]}